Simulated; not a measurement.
{"series": "Guests put into the same voids of amorphous Mo₂C, in which only the guest changes", "guest": "Bi", "host": "amorphous Mo₂C", "what": "One extra Bi atom, put in turn into each cell's roomiest void and the roomiest that lies 4.5 Å or more from that, and the lowest way that was found out of the place in which it comes to rest. That can be the site of a host atom, which it has pushed away. These are single hops, often uphill or with neighbours moving too, and not a path across the film.", "method": "Plane-wave PAW DFT in our DFT code, in neutral cells at the host's own lattice, with a Gaussian smearing of 0.1 eV and no vibrational terms. r²SCAN relaxed the atoms to about 0.025 eV/Å, and ran climbing-image elastic bands to 0.06, at the one k-point (¼, ¼, ¼) and without the program's default test that a top has only one unstable direction. Its energies are single points with a search for lower electronic states, on a shifted 2×2×2 mesh, with a smooth cutoff centred on 510 eV, and are extrapolated to no smearing. PBEsol and RPBE have the same structures, scaled to the host's volume in that functional, with no relaxation or search of their own, so a very low barrier can come out negative. They start from r²SCAN's state, or for a foreign guest from V to Ni afresh, with a moment on it.", "search": "The learned potential PET-MAD-S 1.6 let the guest fall, up to six times, to any lower state that it found within 2 Å or behind a barrier under 0.3 eV. It then pulled it in up to 16 directions until it rested in a well 2 Å or more away, and relaxed up to six of those paths. r²SCAN ran up to four of the lowest. From r²SCAN's start, another learned potential then made bands to up to 32 points around the guest, and r²SCAN ran up to three of the lowest. Where r²SCAN met a lower start, both searches proposed again from there, for up to six rounds in all. r²SCAN's lowest band from the last start that moves the guest 1.8 Å or more is given, with any that ends in a well preferred. In 1 of the voids a like guest's result pointed to a much lower path or site, so its path, or its whole structure with this guest in its place, was tried too, with more rounds from any lower start. ", "definitions": "The solution energy is the cell's with the guest, less the host's and that of an atom of the guest's element. Where the host relaxed to a lower state once the guest was taken out, that state is the reference (host_settled_by_eV). The barrier is the path's top over its start, and the top over the element is the sum of those two. Any settling of the glass along the path counts in its top and end. An element's reference is its crystal, relaxed in each functional: rhombohedral Bi. A rate is (kT/h) exp(−barrier/kT), with that prefactor assumed, for a guest that is already at the start. It ignores the hop back, and so is no rate of diffusion. Neighbours lie within 0.45 Å of the sum of the two covalent radii. Charges and volumes are Bader's, and are null where the program warned of unstable basins at or beside the guest, and for Be, whose charges proved erratic. Moments are Hirshfeld's, and in a host that is otherwise no magnet a small one on the cell alone may be an artefact. atoms_near lists those within 3.6 Å of the guest, by their x, y and z from it in Å. band is at the one k-point, and gives each image's distance of the guest from its start in Å, and its energy in eV. Of the other bands, an unfinished one was usually stopped as too high, so its top is no saddle, and one to no well ends under 0.05 eV below its top. band's_warnings are the program's own codes. estimated_change_at_a_relaxed_volume_eV comes from the pressures and the bulk modulus, and isn't included in any value.", "lab_check": "This missed its check. It rests on three loose measurements of Cu's activation energy, with a mark of 25% on average. The last probably includes the energy of solution, and our mean top over the element is 58% under it. We found no value that we could use for amorphous Ta–N, Ta–Si–N, Ti–Si–N, W–N or a carbide. In 32 scored cases in metallic glasses the same barrier was on average 53% off, and too low in all. So these single hops' barriers and rates shouldn't be taken for those of long-range diffusion. No solution energy was checked.", "known_errors": "Sites differ, so in nitrides and carbides a case's mean solution energy has a standard error of about 0.24 eV (34% of its typical size), and its mean barrier one of 0.23 eV (18%). In other hosts those are 0.16 eV (26%) and 0.18 eV (16%). A missed path leaves a barrier too high, and a missed site leaves a solution energy too high and usually its barrier too low. A settling of the glass that no run exposed counts as binding, and leaves a solution energy too low. The later rounds of the search lowered the first round's top by over 0.1 eV in 161 of 791 voids. In 5% of hops the motion across the top is chiefly the host's, so the barrier of the guest's own step may differ. In 15 cases, a search twice as hard from another seed moved 90 solution energies by a mean of 0.24 eV (31% of their mean size): 22 down and 14 up by over 0.1 eV, and at worst by 2.0. It moved 88 barriers by a mean of 0.29 eV (22% of their mean size): 22 down and 24 up by over 0.1 eV, and at worst by 2.5. It moved those 15 cases' mean barriers by a mean of 0.16 eV (12% of their mean size). Going from the one k-point to the mesh moved 1309 barriers of voids and vacancies by a mean of 0.05 eV (5% of their mean size), and a 3×3×3 mesh then moved 16 voids' barriers by a mean of 0.02 eV (1% of their mean size). VASP's r²SCAN, on the same structures, differed from 23 barriers by a mean of 0.005 eV (0.5% of their mean size). The test of a top's order left 13 voids' barriers unchanged, 12 of them in metallic glasses. Three more, in trial cells of nitrides, gave no comparison, as the repeat found a lower start. No larger cell was tried.", "the_host": {"cells": "3 periodic cells with no surface, chosen from four or five for a low energy and no strong Bragg peak, though so small a cell can be partly ordered or demixed. Learned potentials quenched them from the melt (NEP89, under 1 GPa, at about 40 and 200 K/ps). The learned PET-MAD-S 1.6 annealed each briefly and kept whichever of 470 or more local disturbances, swaps of unlike atoms among them, lowered it, and r²SCAN relaxed it to about zero stress. Such a glass can still settle further, and a deposited film can be more porous, less pure or crystalline.", "atoms_in_a_cell": {"C": 36, "Mo": 72}, "in_r²SCAN_without_spin": {"density_g_cm3": 9.02, "one_cell's_rough_bulk_modulus_GPa": 280, "states_at_the_Fermi_level_per_eV_and_atom": 0.53, "mean_Bader_charges_e": {"C": -1.48, "Mo": 0.74}}}, "over_the_voids": {"solution_energy_eV": {"count": 6, "mean": {"r²SCAN": 3.41, "PBEsol": 3.06, "RPBE": 3.4}, "r²SCAN's_range": [1.8], "r²SCAN's_standard_error": 0.53, "methods'_agreement_beyond_0.05_eV": {"on_each_member's_sign": {"agree": 6, "disagree": 0}, "on_each_pair's_order": {"agree": 14, "disagree": 1}}}, "barrier_eV": {"count": 6, "mean": {"r²SCAN": 2.08, "PBEsol": 2.06, "RPBE": 1.97}, "r²SCAN's_range": [0.63, 3.61], "r²SCAN's_standard_error": 0.43, "methods'_agreement_beyond_0.05_eV": {"on_each_member's_sign": {"agree": 6, "disagree": 0}, "on_each_pair's_order": {"agree": 15, "disagree": 0}}}, "top_over_the_element_eV": {"count": 6, "mean": {"r²SCAN": 5.49, "PBEsol": 5.12, "RPBE": 5.37}, "r²SCAN's_standard_error": 0.61, "methods'_agreement_beyond_0.05_eV": {"on_each_member's_sign": {"agree": 6, "disagree": 0}, "on_each_pair's_order": {"agree": 14, "disagree": 0, "too_close_to_tell": 1}}}}, "voids": [{"cell": 1, "doubts": ["Some of these results are doubtful; see the notes after them."], "solution_energy_eV": {"r²SCAN": 1.8, "PBEsol": 1.57, "RPBE": 1.95}, "barrier_eV": {"r²SCAN": 2.3, "PBEsol": 2.21, "RPBE": 2.18}, "top_over_the_element_eV": {"r²SCAN": 4.1, "PBEsol": 3.78, "RPBE": 4.13}, "end_over_start_eV": {"r²SCAN": 2.04, "PBEsol": 1.95, "RPBE": 1.93}, "log10_of_the_hop's_rate_per_s": {"100 °C": {"r²SCAN": -18.2, "PBEsol": -17.0, "RPBE": -16.5, "spread": 1.7}, "400 °C": {"r²SCAN": -4.1, "PBEsol": -3.4, "RPBE": -3.2, "spread": 0.9}}, "in_r²SCAN": {"start's_distance_from_the_void_Å": 0.9, "at_the_start": {"neighbours": {"Mo": {"count": 7, "shortest_Å": 2.62, "mean_Å": 2.79}}, "charge_e": -0.29, "volume_Å³": 21.5, "moment_μB": 0.0, "atoms_near": "Mo 1.45 2.18 0.18; Mo 0.01 -2.05 1.69; Mo -1.74 0.81 -1.91; Mo -2.53 -0.63 0.81; Mo 2.29 -1.03 -1.25; C -1.02 -2.48 -1.28; Mo -0.04 -1.34 -2.66; Mo -1.30 1.74 2.11; C 2.55 1.01 1.62; C 2.81 1.04 -1.32; C 0.83 -0.64 3.19; C -3.03 1.56 0.66; Mo 2.60 -1.16 2.04; Mo 1.54 1.29 -2.92; Mo -1.74 3.14 -0.12"}, "host_atoms_displaced_over_1_Å_at_the_start": {"C": 2, "Mo": 2}, "rise_in_the_cell's_pressure_on_insertion_GPa": 4.5, "estimated_change_at_a_relaxed_volume_eV": {"solution_energy": -0.3, "barrier": 0.0}, "at_the_top": {"neighbours": {"Mo": {"count": 10, "shortest_Å": 2.55, "mean_Å": 2.94}}, "charge_e": -0.16, "volume_Å³": 20.3, "moment_μB": 0.0, "atoms_near": "Mo 0.34 2.49 0.39; Mo 0.48 -1.35 -2.18; Mo -1.28 -1.25 2.11; Mo -2.41 -1.17 -0.81; C -1.29 -0.28 -2.47; Mo 1.47 -2.20 0.93; Mo 2.52 0.94 0.89; C -2.58 0.10 1.25; Mo -2.60 1.60 -0.22; C -0.49 -2.95 0.91; Mo 0.82 0.02 3.13; Mo 2.05 1.26 -2.27; C 1.19 1.99 2.44; C 2.54 -0.66 2.20; Mo -1.63 1.70 2.54; Mo 3.06 -1.23 -1.37"}, "moving_most_across_the_top": "C, 3.4 Å from the guest", "at_the_end": {"neighbours": {"Mo": {"count": 10, "shortest_Å": 2.55, "mean_Å": 2.94}}, "charge_e": -0.1, "volume_Å³": 19.8, "moment_μB": 0.0}, "jump_Å": 2.53, "neighbours_left_behind": 4, "other_atoms_that_moved_over_1_Å": ["Mo 2.4", "C 1.2"], "band": [[0.0, 0.0], [0.1, 0.79], [0.1, 0.88], [0.2, 2.07], [0.6, 1.01], [0.8, 0.35], [0.9, 0.87], [1.9, 1.38], [2.3, 2.05], [2.5, 2.49], [2.5, 2.27]], "other_bands'_tops_eV": ["3.19", "2.85 (unfinished)", "2.93 (unfinished)", "3.74 (unfinished)"], "moved_with_spin": false, "rise_in_the_cell's_pressure_from_start_to_top_GPa": 0.01}, "notes_on_the_results": {"doubts": ["The motion across the top is chiefly that of other atoms, so the barrier of the hopping atom's own step may differ."]}}, {"cell": 1, "solution_energy_eV": {"r²SCAN": 3.87, "PBEsol": 3.74, "RPBE": 3.9}, "barrier_eV": {"r²SCAN": 1.21, "PBEsol": 1.39, "RPBE": 1.25}, "top_over_the_element_eV": {"r²SCAN": 5.08, "PBEsol": 5.13, "RPBE": 5.16}, "end_over_start_eV": {"r²SCAN": 1.08, "PBEsol": 1.23, "RPBE": 1.1}, "log10_of_the_hop's_rate_per_s": {"100 °C": {"r²SCAN": -3.4, "PBEsol": -5.9, "RPBE": -4.1, "spread": 2.5}, "400 °C": {"r²SCAN": 4.1, "PBEsol": 2.7, "RPBE": 3.8, "spread": 1.4}}, "in_r²SCAN": {"start's_distance_from_the_void_Å": 0.5, "at_the_start": {"neighbours": {"C": {"count": 1, "shortest_Å": 2.37, "mean_Å": 2.37}, "Mo": {"count": 10, "shortest_Å": 2.71, "mean_Å": 2.88}}, "charge_e": 0.0, "volume_Å³": 18.8, "moment_μB": 0.0, "atoms_near": "C -0.12 2.35 -0.27; Mo 2.33 -0.23 -1.37; Mo -0.10 -1.60 -2.20; Mo -1.18 -2.45 0.23; Mo -1.81 -0.18 2.04; Mo 1.06 -0.11 2.53; Mo -2.23 1.64 -0.44; C -0.17 -1.83 2.12; Mo 0.29 1.81 -2.22; C 1.59 -2.24 -0.95; Mo 1.92 2.28 0.35; C -2.83 -1.39 0.48; Mo 1.81 -2.40 1.20; Mo -0.73 2.68 1.69"}, "host_atoms_displaced_over_1_Å_at_the_start": {"C": 1}, "rise_in_the_cell's_pressure_on_insertion_GPa": 5.21, "estimated_change_at_a_relaxed_volume_eV": {"solution_energy": -0.41, "barrier": -0.21}, "at_the_top": {"neighbours": {"Mo": {"count": 7, "shortest_Å": 2.61, "mean_Å": 2.77}}, "charge_e": -0.34, "volume_Å³": 22.3, "moment_μB": 0.0, "atoms_near": "Mo -0.40 0.18 -2.57; Mo -1.23 1.03 2.10; Mo 2.63 0.14 0.41; Mo 0.39 -1.56 2.24; Mo -2.71 -0.72 -0.36; Mo 1.65 -1.84 -1.43; C -2.31 0.85 -1.55; Mo -0.77 2.63 -1.30; C 2.14 -0.48 2.31; C -1.55 2.78 0.71; Mo 1.23 1.21 3.05; Mo -2.23 -1.80 2.01; C 1.48 -0.55 -3.15"}, "moving_most_across_the_top": "the guest", "at_the_end": {"neighbours": {"Mo": {"count": 10, "shortest_Å": 2.63, "mean_Å": 2.96}}, "charge_e": -0.31, "volume_Å³": 21.9, "moment_μB": 0.0}, "jump_Å": 2.21, "neighbours_left_behind": 5, "other_atoms_that_moved_over_1_Å": ["C 2.1", "Mo 1.6", "C 1.0"], "band": [[0.0, 0.0], [0.2, 0.62], [0.3, 0.69], [0.4, 0.63], [0.5, 0.76], [0.6, 0.62], [0.8, 0.72], [1.2, 1.09], [1.7, 1.28], [2.1, 1.26], [2.2, 1.1]], "other_bands'_tops_eV": ["1.28", "2.01", "2.76 (unfinished)", "4.12 (unfinished)", "6.75 (unfinished)"], "moved_with_spin": false, "rise_in_the_cell's_pressure_from_start_to_top_GPa": 1.18}}, {"cell": 2, "barrier_eV": {"r²SCAN": 3.61, "PBEsol": 3.51, "RPBE": 3.37}, "end_over_start_eV": {"r²SCAN": 3.5, "PBEsol": 3.4, "RPBE": 3.25}, "log10_of_the_hop's_rate_per_s": {"100 °C": {"r²SCAN": -35.9, "PBEsol": -34.5, "RPBE": -32.6, "spread": 3.3}, "400 °C": {"r²SCAN": -13.9, "PBEsol": -13.1, "RPBE": -12.1, "spread": 1.8}}, "in_r²SCAN": {"start's_distance_from_the_void_Å": 1.7, "at_the_start": {"neighbours": {"Mo": {"count": 9, "shortest_Å": 2.82, "mean_Å": 2.97}}, "charge_e": -0.26, "volume_Å³": 23.5, "moment_μB": 0.0, "atoms_near": "Mo -0.63 0.24 2.73; Mo -2.63 -1.10 -0.41; Mo 1.46 2.41 0.63; Mo -1.75 1.27 -1.92; Mo 1.07 -2.69 -0.16; Mo 2.82 -0.53 0.60; C -0.22 0.10 -2.94; Mo 1.57 -1.03 -2.33; Mo -1.11 -1.67 -2.41; Mo -1.04 -2.52 1.86; C 0.59 1.93 2.66; C -2.46 0.92 2.16; C 1.79 2.53 -1.68"}, "host_atoms_displaced_over_1_Å_at_the_start": {"C": 1, "Mo": 5}, "rise_in_the_cell's_pressure_on_insertion_GPa": 5.72, "estimated_change_at_a_relaxed_volume_eV": {"solution_energy": -0.48, "barrier": -0.29}, "at_the_top": {"neighbours": {"Mo": {"count": 9, "shortest_Å": 2.68, "mean_Å": 2.91}}, "charge_e": -0.4, "volume_Å³": 23.2, "moment_μB": 0.0, "atoms_near": "Mo 1.40 1.43 -1.79; Mo -0.80 -2.55 -0.20; Mo -1.97 0.36 1.81; Mo 2.08 -0.87 1.55; Mo -0.41 2.68 0.47; Mo -0.25 -0.98 -2.56; Mo 2.57 1.78 0.70; Mo 0.84 1.49 2.83; C -0.16 2.74 -1.87; Mo 2.05 -2.32 -1.30; C -1.05 2.15 2.46"}, "moving_most_across_the_top": "the guest", "at_the_end": {"neighbours": {"Mo": {"count": 10, "shortest_Å": 2.72, "mean_Å": 2.94}}, "charge_e": -0.4, "volume_Å³": 23.1, "moment_μB": 0.0}, "jump_Å": 2.1, "neighbours_left_behind": 4, "other_atoms_that_moved_over_1_Å": ["Mo 1.9", "C 1.3", "Mo 1.1", "Mo 1.0"], "band": [[0.0, 0.0], [0.3, 0.06], [0.5, 0.21], [0.6, 0.29], [0.6, 0.59], [0.6, 0.75], [0.7, 1.21], [0.9, 2.12], [1.4, 3.05], [1.8, 3.3], [2.1, 3.25]], "other_bands'_tops_eV": ["4.67 (unfinished)"], "moved_with_spin": false, "rise_in_the_cell's_pressure_from_start_to_top_GPa": 1.5}}, {"cell": 2, "took_the_site_of_a_host_atom": "Mo", "barrier_eV": {"PBEsol": 2.6, "RPBE": 2.39}, "end_over_start_eV": {"PBEsol": 1.97, "RPBE": 1.79}, "log10_of_the_hop's_rate_per_s": {"100 °C": {"r²SCAN": -22.4, "PBEsol": -22.2, "RPBE": -19.4, "spread": 3.0}, "400 °C": {"r²SCAN": -6.4, "PBEsol": -6.3, "RPBE": -4.7, "spread": 1.7}}, "in_r²SCAN": {"start's_distance_from_the_void_Å": 2.6, "at_the_start": {"neighbours": {"Mo": {"count": 10, "shortest_Å": 2.74, "mean_Å": 3.05}}, "charge_e": -0.26, "volume_Å³": 23.6, "moment_μB": 0.0}, "host_atoms_displaced_over_1_Å_at_the_start": {"C": 6, "Mo": 4}, "rise_in_the_cell's_pressure_on_insertion_GPa": 5.71, "estimated_change_at_a_relaxed_volume_eV": {"solution_energy": -0.48, "barrier": -0.26}, "at_the_top": {"neighbours": {"C": {"count": 1, "shortest_Å": 2.66, "mean_Å": 2.66}, "Mo": {"count": 10, "shortest_Å": 2.65, "mean_Å": 2.92}}, "charge_e": -0.22, "volume_Å³": 21.0, "moment_μB": 0.0, "atoms_near": "Mo 2.58 -0.38 -0.48; C -2.46 -0.38 -0.93; Mo 1.67 0.44 2.06; Mo -1.75 1.57 -1.38; Mo -0.89 1.90 1.74; Mo -1.06 -1.18 -2.27; Mo -1.88 -1.89 1.04; C 1.06 -1.34 -2.33; Mo 0.85 -2.77 -0.78; Mo 1.39 2.80 0.15; C 2.64 -1.27 1.44; Mo -0.84 -0.50 3.14; C 2.91 1.52 0.68; Mo 0.77 -2.43 2.19; C -0.90 0.81 -3.25; C -0.54 -3.36 0.75; Mo -3.50 0.34 0.74"}, "moving_most_across_the_top": "the guest", "at_the_end": {"neighbours": {"C": {"count": 1, "shortest_Å": 2.66, "mean_Å": 2.66}, "Mo": {"count": 11, "shortest_Å": 2.7, "mean_Å": 2.97}}, "charge_e": -0.23, "volume_Å³": 21.0, "moment_μB": 0.0}, "jump_Å": 2.65, "neighbours_left_behind": 5, "other_atoms_that_moved_over_1_Å": ["C 1.6", "Mo 1.6", "C 1.5", "C 1.1"], "band": [[0.0, 0.0], [0.1, 0.27], [0.5, 0.37], [0.7, 0.58], [0.8, 0.43], [0.7, 0.9], [0.9, 1.15], [1.7, 2.22], [2.4, 2.68], [2.7, 2.31], [2.6, 2.12]], "moved_with_spin": false, "rise_in_the_cell's_pressure_from_start_to_top_GPa": 1.37}}, {"cell": 3, "barrier_eV": {"r²SCAN": 0.63, "PBEsol": 0.66, "RPBE": 0.58}, "end_over_start_eV": {"r²SCAN": -0.34, "PBEsol": -0.09, "RPBE": -0.34}, "log10_of_the_hop's_rate_per_s": {"100 °C": {"r²SCAN": 4.3, "PBEsol": 4.0, "RPBE": 5.1, "spread": 1.1}, "400 °C": {"r²SCAN": 8.4, "PBEsol": 8.2, "RPBE": 8.8, "spread": 0.6}}, "in_r²SCAN": {"start's_distance_from_the_void_Å": 1.2, "at_the_start": {"neighbours": {"C": {"count": 1, "shortest_Å": 2.49, "mean_Å": 2.49}, "Mo": {"count": 9, "shortest_Å": 2.57, "mean_Å": 3.0}}, "charge_e": 0.17, "volume_Å³": 19.4, "moment_μB": 0.0, "atoms_near": "C -1.82 -0.93 1.43; Mo 1.40 1.52 -1.54; Mo -2.06 1.18 1.31; Mo -0.03 -0.47 2.67; Mo 1.56 -2.11 0.76; C -0.72 1.12 -2.40; C 2.73 0.39 -0.17; C 1.35 -2.01 -1.33; Mo -0.98 -0.90 -2.51; Mo 0.55 2.69 1.36; C -1.76 -2.44 -1.03; Mo 2.66 0.26 2.16; Mo -1.33 -2.91 1.25; Mo -3.21 -1.25 -0.19; Mo -2.94 1.06 -1.62"}, "host_atoms_displaced_over_1_Å_at_the_start": {"C": 2, "Mo": 1}, "rise_in_the_cell's_pressure_on_insertion_GPa": 3.73, "estimated_change_at_a_relaxed_volume_eV": {"solution_energy": -0.2, "barrier": -0.12}, "at_the_top": {"neighbours": {"C": {"count": 1, "shortest_Å": 2.67, "mean_Å": 2.67}, "Mo": {"count": 7, "shortest_Å": 2.56, "mean_Å": 2.83}}, "charge_e": 0.05, "volume_Å³": 20.7, "moment_μB": 0.0, "atoms_near": "Mo 1.06 0.49 -2.28; Mo -0.46 -1.37 2.16; Mo -2.48 0.44 0.69; C 2.52 -0.47 -0.76; C -2.05 -1.66 0.74; Mo 0.22 2.64 0.88; Mo 1.48 -2.38 -0.32; Mo 2.46 -0.52 1.62; C 2.07 1.64 1.51; C 0.69 -2.05 -2.27; C -1.02 0.37 -2.94; C -2.05 2.63 0.86; Mo 3.15 1.39 -0.26; Mo 1.35 3.04 -1.38"}, "moving_most_across_the_top": "the guest", "at_the_end": {"neighbours": {"Mo": {"count": 9, "shortest_Å": 2.71, "mean_Å": 2.88}}, "charge_e": -0.25, "volume_Å³": 21.9, "moment_μB": 0.0}, "jump_Å": 2.43, "neighbours_left_behind": 5, "other_atoms_that_moved_over_1_Å": ["Mo 1.8", "C 1.6"], "band": [[0.0, 0.0], [0.3, 0.24], [1.0, 0.54], [1.6, 0.48], [2.1, 0.04], [2.4, -0.05], [2.4, -0.39]], "other_bands'_tops_eV": ["0.89 (unfinished)", "1.18 (unfinished)", "1.37 (unfinished)", "1.68 (unfinished)"], "moved_with_spin": false, "rise_in_the_cell's_pressure_from_start_to_top_GPa": 0.96}}, {"cell": 3, "took_the_site_of_a_host_atom": "Mo", "solution_energy_eV": {"PBEsol": 1.4}, "barrier_eV": {"r²SCAN": 2.12, "PBEsol": 2.0, "RPBE": 2.04}, "top_over_the_element_eV": {"PBEsol": 3.41, "RPBE": 4.0}, "end_over_start_eV": {"r²SCAN": 1.95, "PBEsol": 1.81, "RPBE": 1.83}, "log10_of_the_hop's_rate_per_s": {"100 °C": {"r²SCAN": -15.8, "PBEsol": -14.1, "RPBE": -14.7, "spread": 1.7}, "400 °C": {"r²SCAN": -2.7, "PBEsol": -1.8, "RPBE": -2.1, "spread": 0.9}}, "in_r²SCAN": {"start's_distance_from_the_void_Å": 1.9, "at_the_start": {"neighbours": {"Mo": {"count": 11, "shortest_Å": 2.68, "mean_Å": 2.98}}, "charge_e": -0.35, "volume_Å³": 22.2, "moment_μB": 0.0, "atoms_near": "Mo 1.59 -2.15 0.22; Mo 0.72 1.68 -2.10; Mo -1.07 2.65 0.14; Mo 0.14 1.55 2.42; Mo -1.13 -2.17 -1.54; Mo -2.42 0.11 1.64; Mo -2.25 0.90 -1.78; Mo 1.91 2.47 0.25; Mo 2.77 0.35 1.49; Mo 2.83 -0.21 -1.55; Mo -0.44 -1.43 2.90; C 1.22 -0.14 3.13; C 1.32 -0.20 -3.10; C 0.68 -3.29 -1.29; C -2.08 2.17 1.97"}, "host_atoms_displaced_over_1_Å_at_the_start": {"C": 4, "Mo": 2}, "rise_in_the_cell's_pressure_on_insertion_GPa": 3.86, "estimated_change_at_a_relaxed_volume_eV": {"solution_energy": -0.21, "barrier": 0.08}, "at_the_top": {"neighbours": {"Mo": {"count": 10, "shortest_Å": 2.75, "mean_Å": 3.0}}, "charge_e": -0.14, "volume_Å³": 21.8, "moment_μB": 0.0}, "moving_most_across_the_top": "C, 4.6 Å from the guest", "at_the_end": {"neighbours": {"Mo": {"count": 11, "shortest_Å": 2.71, "mean_Å": 3.04}}, "charge_e": -0.12, "volume_Å³": 21.6, "moment_μB": 0.0}, "jump_Å": 2.35, "neighbours_left_behind": 5, "other_atoms_that_moved_over_1_Å": ["Mo 2.4", "Mo 2.3", "Mo 1.9", "C 1.6", "C 1.3", "Mo 1.2", "C 1.2"], "band": [[0.0, 0.0], [0.3, 0.76], [1.1, 1.47], [1.6, 1.4], [1.7, 1.78], [2.2, 2.17], [2.4, 1.98]], "other_bands'_tops_eV": ["3.63 (unfinished)", "4.47 (unfinished)", "5.35 (unfinished)", "5.68 (unfinished)"], "proposed_paths_that_gave_no_band": 1, "moved_with_spin": false, "rise_in_the_cell's_pressure_from_start_to_top_GPa": -0.78}}], "run_times": ["a search for paths on the learned potential PET-MAD-S 1.6 (109 atoms): 8,258 s on 16 vCPUs (AMD EPYC).", "r²SCAN relaxations and elastic bands in our DFT code, for a guest in a void, 15 runs (109 atoms): 30 to 150 s each on one H100.", "searches for saddles and their ends with a learned potential, and not DFT, 6 runs (109 atoms): 5 to 129 s each on one shared H100.", "a search for paths on the learned potential PET-MAD-S 1.6, 2 runs (109 atoms): 1,778 to 1,804 s each on 4 vCPUs (AMD EPYC).", "searches for lower electronic states, and single points in r²SCAN, PBEsol and RPBE, in our DFT code, 8 runs (108 to 109 atoms): 29 to 95 s each on one H100.", "r²SCAN relaxation of an element's crystal in our DFT code (2 atoms): 18 s on 8 vCPUs (AMD EPYC).", "PBEsol relaxation of an element's crystal in our DFT code (2 atoms): 12 s on 8 vCPUs (AMD EPYC).", "RPBE relaxation of an element's crystal in our DFT code (2 atoms): 13 s on 8 vCPUs (AMD EPYC).", "searches for lower electronic states, and single points in r²SCAN, PBEsol and RPBE, in our DFT code (108 atoms): 27 s on one H200."]}